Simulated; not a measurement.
{"formula": "YScV2O8", "space_group": "I-4m2", "property": "large polarons", "method": {"name": "r²SCAN, by Fröhlich's model and Feynman's solution of it, from the band masses, the Born charges and the vibrations at Γ", "program": "dft", "known_error": "In our tests on six simple semiconductors and halides, the electrons' coupling lay within 20% of the value that follows from measurements in five (listed by Devreese, arXiv:cond-mat/0004497) and was half of it in CuCl (whose measured phonon we took from memory), and holes, edges of d or f bands and compounds of Pb, Bi or Po weren't tested."}, "notes": ["Masses are in electron masses, at the polar phonons' energy from each band edge, and α is the Fröhlich coupling. The model leaves out short-range forces, which can trap a carrier whatever its α.", "The remaining notes are on the crystal's structure and ground state.", "In our tests on thirteen oxides of pentavalent V, the gap in r²SCAN was from 13% narrower than the measured one to 30% wider, and more often wider."], "caution": "Some of these results are doubtful; see the notes after them.", "structure": {"cell": {"a": 6.968, "c": 6.186}, "sites": [["Y", "2a", 0, 0, 0], ["Sc", "2c", 0, 0.5, 0.25], ["V", "2b", 0, 0, 0.5], ["V", "2d", 0, 0.5, 0.75], ["O", "8i", 0.1923, 0, 0.6717], ["O", "8i", 0.3169, 0, 0.0685]], "relaxed_in": "r²SCAN", "starting_structure": "a calculated one, made by putting other elements into a structure from the Materials Project or the Crystallography Open Database and relaxing it with the learned potential PET-OMat"}, "values": {"electron_frohlich_coupling": 2.7, "electron_polaron_binding_meV": 186, "electron_polaron_mass_m_e": 2.0, "hole_frohlich_coupling": 5.42, "hole_polaron_binding_meV": 389, "hole_polaron_mass_m_e": null, "mean_longitudinal_polar_phonon_meV": 66}, "ground_state": {"method": "r²SCAN", "program": "dft", "energy_above_hull_meV_per_atom": 17, "magnetic_order": "none"}, "notes_on_the_results": {"notes": ["ε∞ is 4.31 and ε₀ is 16.1, and 1/ε∞ − 1/ε₀, as a mean over directions, is 0.167. The longitudinal polar modes that screen most lie between 41 and 120 meV.", "Electrons, at Γ: the conductivity mass is 1.2, and α uses ⟨√m⟩² = 1.2. Summed over the polar modes, α is 2.70, and with a mean phonon of 66 meV the length √(ħ/2mω) is 7.0 Å. The polaron is bound by 186 meV, and its mass is 2.0.", "Holes, at Γ: the conductivity mass is 4.1, and α uses ⟨√m⟩² = 4.7. Summed over the polar modes, α is 5.42, and with a mean phonon of 66 meV the length √(ħ/2mω) is 3.5 Å. The polaron is bound by 389 meV, and its mass is 39. With the band's anisotropy, the coupling is taken to add to the polaron's mass as α = 6.46 would in a round band. By direction and band, the masses run from about 2.7 to 11 or more, so one mass stands for them only roughly. The polaron's mass counts as no value, since at so strong a coupling it rises steeply with any error in α, and the carrier may trap itself."]}, "run_times": {"this_property": ["r²SCAN DFPT Γ-point phonons, permittivity and Born charges with their ground state (12 atoms, 4×4×4 k-mesh, further k-points of its own for the field's response): 19 s on 16 vCPUs (AMD EPYC).", "r²SCAN single point with band energies (12 atoms, 4×4×4 k-mesh, bands at 49 k-points): 13 s on 4 vCPUs (AMD EPYC).", "Together these used 5.9 vCPU-minutes."]}}